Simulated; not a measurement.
{"formula": "ScPdIn5", "space_group": "P4/mmm", "property": "plasma frequency and Fermi velocity", "method": {"name": "r²SCAN", "program": "The DFT code and BoltzTraP2 26.3.1", "known_error": "In our tests on 28 metals, its plasma frequencies missed the measured ones by 13% in the median and were mostly too high, most of all in the magnets Fe and FeSn, at 1.7 and 2.6 times the measured."}, "notes": ["BoltzTraP2 interpolated the bands from 320 irreducible k-points. The sums over the Fermi surface are at 300 K, without spin–orbit coupling. The plasma frequency is Drude's, unscreened. All electrons are taken to have one mean free path λ, which isn't calculated. Correlations that make electrons heavier are left out."], "structure": {"cell": {"a": 4.644, "c": 7.24}, "sites": [["Sc", "1a", 0, 0, 0], ["Pd", "1b", 0, 0, 0.5], ["In", "1c", 0.5, 0.5, 0], ["In", "4i", 0, 0.5, 0.2898]], "relaxed_in": "r²SCAN", "starting_structure": "a calculated one from the Alexandria database"}, "values": {"plasma_frequency_eV": 5.26, "rms_fermi_velocity_1e5_m_per_s": 8.11, "resistivity_times_mean_free_path_1e-16_ohm_m2": 15.1, "lowest_plasma_frequency_eV": 3.75, "highest_plasma_frequency_eV": 5.88, "resistivity_times_mean_free_path_along_best_axis_1e-16_ohm_m2": 12.4, "resistivity_times_mean_free_path_along_worst_axis_1e-16_ohm_m2": 27.2}, "ground_state": {"method": "r²SCAN", "program": "dft", "energy_above_hull_meV_per_atom": 14, "magnetic_order": "none"}, "notes_on_the_results": {"notes": ["The plasma frequency is 5.88 eV in the ab plane and 3.75 along c, with a root mean square of 5.26. On their own k-mesh, these sums have 0.36 states per eV and atom at the Fermi level.", "The resistivity times λ is 12.4 × 10⁻¹⁶ Ω m² in the ab plane and 27.2 along c, with a harmonic mean of 15.1."]}, "run_times": {"this_property": ["r²SCAN single point with band energies, 2 runs (7 atoms, 294 k-points): 17 s (bands at 60 k-points) and 23 s (bands at 144 k-points) on 4 vCPUs (AMD EPYC).", "r²SCAN single point with band energies, 3 runs (7 atoms, 294 k-points, bands at 320 k-points): 10 to 17 s each on 16 vCPUs (AMD EPYC), summing to 41 s.", "BoltzTraP2, band interpolation and Boltzmann transport, 3 runs (7 atoms, 4 bands): from 7 s (60 irreducible k-points) to 8 s (144 irreducible k-points) on 4 vCPUs (AMD EPYC), summing to 22 s.", "Together these used 15 vCPU-minutes."]}}